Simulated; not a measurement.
{"formula": "SrCuO2", "space_group": "Cmcm", "property": "dielectric response", "method": {"name": "PBEsol+U (U = 7 eV on Cu) perturbation theory, at 0 K, in its magnetic order and averaged over that order's domains", "program": "dft", "known_error": "In our tests of PBEsol on magnetic insulators, nearly all with a U, the electronic permittivity was typically 17% above the measured one (17 crystals, whose mean errors ran from 5 to 40%), and the static one typically 15% off, mostly too high, and at worst by about 43% (19, many measured at room temperature)."}, "notes": ["The indices and the reflectance, at normal incidence, hold well below the gap and above the vibrations, and the polarisability is by Clausius and Mossotti's relation. A single permittivity is a mean over directions, and the single index and the reflectance follow from the mean electronic permittivity. The principal indices are listed lowest first, and the birefringence is their spread.", "Tensors have x along a and y in the plane of a and b, and a Born tensor is that of the atom at its site's listed position, with a row for each direction of the field. An element's sites are numbered in the structure's order.", "The listed frequencies are harmonic, at Γ and transverse, with each degenerate set given once. Stability away from Γ wasn't calculated.", "The remaining notes are on the crystal's structure and ground state.", "r²SCAN can choose the wrong magnetic order, or give one to a crystal that really has none."], "caution": "Some of these results are doubtful; see the notes after them.", "values": {"static_permittivity": 13.7, "electronic_permittivity": 6.48, "ionic_permittivity": 7.17, "refractive_index": 2.55, "principal_refractive_indices": [1.904, 2.3, 3.246], "birefringence": 1.342, "reflectance_below_the_gap": 0.19, "electronic_polarisability_Å3_per_formula_unit": 8.69, "static_permittivity_tensor": [[11.9, 0, 0], [0, 10.3, 0], [0, 0, 18.7]], "electronic_permittivity_tensor": [[3.62, 0, 0], [0, 5.29, 0], [0, 0, 10.5]], "born_charges_e": [{"site": "Sr", "mean": 2.56, "tensor": [[2.58, 0, 0], [0, 2.82, 0], [0, 0, 2.28]]}, {"site": "Cu", "mean": 1.55, "tensor": [[0.32, 0, 0], [0, 1.74, 0], [0, 0, 2.59]]}, {"site": "O1", "mean": -2.22, "tensor": [[-1.82, 0, 0], [0, -2.88, 0], [0, 0, -1.95]]}, {"site": "O2", "mean": -1.89, "tensor": [[-1.08, 0, 0], [0, -1.67, 0], [0, 0, -2.92]]}], "infrared_active_frequencies_cm-1": [135, 143, 156, 193, 277, 277, 491, 517, 542], "permittivity_that_each_adds": [1.08, 0.73, 1.27, 0.82, 1.0, 0.76, 0.77, 0.66, 0.09], "other_optical_frequencies_cm-1": [78, 114, 137, 184, 199, 205, 227, 243, 293, 508, 548, 565], "highest_polar_longitudinal_frequency_cm-1": 615}, "measured": ["The measured highest infrared-active phonon that isn't an LO mode is 580 cm⁻¹, at room temperature, by infrared reflectivity, on a single crystal (Popović et al., arXiv:cond-mat/0010221, 2000).", "A measured frequency includes anharmonicity, which a harmonic one leaves out, and a mode that the measurement doesn't see can lie higher.", "Measured: highest zone-centre phonon 580 cm⁻¹ (single crystal, polarized far-infrared reflectivity fit)."], "structure": {"cell": {"a": 3.591, "b": 16.222, "c": 3.913}, "sites": [["Sr", "4c", 0, 0.168, 0.25], ["Cu", "4c", 0, 0.4384, 0.25], ["O", "4c", 0, 0.321, 0.25], ["O", "4c", 0, 0.5553, 0.25]], "relaxed_in": "r²SCAN", "starting_structure": "a calculated one from the Materials Project"}, "ground_state": {"method": "r²SCAN", "program": "dft", "energy_above_hull_meV_per_atom": 0, "magnetic_order": "antiferromagnetic"}, "notes_on_the_results": {"notes": ["Perturbation theory here doesn't take r²SCAN with spin, so the crystal was relaxed again in PBEsol+U, with a U of 7 eV on Cu. These results are for that crystal, and the structure that is given is the one from which it began. The new cell is 1.2% smaller, and its gap on the k-mesh is 1.42 eV.", "Of the 7.17 that the ions add to the mean permittivity, 1.27 comes from the vibration at 156 cm⁻¹ (kinetic energy 98% O), 1.08 from that at 135 cm⁻¹ (51% Sr, 38% Cu and 11% O) and 1.00 from that at 277 cm⁻¹ (91% O). The polar vibrations' mean frequency, weighted by what each adds and taken over inverse squares, is 191 cm⁻¹.", "The lowest optical vibration's kinetic energy is 49% Sr, 33% Cu and 18% O, and the highest one's 89% O and 11% Cu.", "With so narrow a gap the electronic permittivity can be far off.", "Whether it has a gap depends on its magnetic state, since it is a metal in at least one other that was tried.", "The structure's symmetry forbids piezoelectricity.", "A separate calculation in HSE06, on the structure that is given, gave a mean electronic permittivity of 4.15. HSE06 was usually the nearer to measurement in our tests on magnets, so this record's electronic permittivity and indices may be too high by more than its known error says. But with so narrow a gap HSE06's can be far off too.", "The remaining notes are on the crystal's structure and ground state.", "Without a U, the gap in r²SCAN of a compound with moments on an open d shell can be several times too narrow."]}, "run_times": {"this_property": ["PBEsol+U single point, 4 runs (16 atoms, spin-polarised): from 7 s (24 k-points, light settings) to 39 s (60 k-points) on 4 vCPUs (AMD EPYC), summing to 81 s.", "PBEsol+U single point (16 atoms, 196 k-points, spin-polarised): 32 s on 16 vCPUs (AMD EPYC).", "PBEsol+U search for the lowest filling of the orbitals, 2 runs (16 atoms, 12 k-points, spin-polarised, light settings): 8 to 9 s each on 4 vCPUs (AMD EPYC).", "PBEsol+U relaxation (16 atoms, 60 k-points, spin-polarised, 8 steps): 66 s on 16 vCPUs (AMD EPYC).", "PBEsol+U single point with band energies, 3 runs (16 atoms, 196 k-points, spin-polarised): from 25 s (bands at 86 k-points) to 38 s (bands at 191 k-points) on 16 vCPUs (AMD EPYC), summing to 92 s.", "PBEsol+U DFPT Γ-point phonons, permittivity and Born charges with their ground state (16 atoms, 120 k-points, 480-point k-mesh for the field's response in a reduced basis, spin-polarised): 10 min on 32 vCPUs (AMD EPYC).", "Together these used 6.4 vCPU-hours."]}}